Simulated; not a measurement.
{"formula": "Tb3NS3", "space_group": "Pnma", "property": "refractive index and optical absorption", "method": {"name": "r²SCAN by independent particles, moved to HSE06's gap, without excitons, local fields, phonons or spin–orbit coupling", "program": "our DFT code"}, "notes": ["The 4f electrons of Tb are held in the core, so every transition from or to them is missing, and the real crystal can absorb light below these onsets.", "The onsets share the error of HSE06's gap. In our tests on six semiconductors with 4f electrons in the core, HSE06's gap was narrower than the measured one, mostly an edge of absorption, by 0.35 eV on average and by up to 0.6.", "The remaining notes are on the crystal's structure and ground state.", "Tb is calculated as trivalent, with its 4f electrons held in the core, so their moment and levels are left out. Its PAW file is pslibrary's, regenerated with an added f projector that was set by agreement with VASP.", "The gap in r²SCAN is typically 20 to 30% too narrow, by our tests."], "caution": "The crystal's structure or ground state is in some doubt; see the notes after the results.", "values": {"refractive_index_at_long_wavelengths": 2.52, "electronic_permittivity": 6.33, "refractive_index_at_589_nm": 2.68, "refractive_index_at_589_nm_by_polarisation": {"along a": 2.68, "along b": 2.69, "along c": 2.67}, "birefringence_at_long_wavelengths": 0.016, "birefringence_at_589_nm": 0.018, "abbe_number": null, "onset_of_direct_absorption_at_1_per_μm_eV": 2.76, "onset_above_band_gap_eV": 0.53, "onset_of_direct_absorption_at_10_per_μm_eV": 3.45, "direct_absorption_at_589_nm_per_μm": 0, "efficiency_of_an_ideal_solar_cell_0.5_μm_thick_by_direct_absorption_percent": 7.3}, "structure": {"cell": {"a": 11.979, "b": 3.843, "c": 12.904}, "sites": [["Tb", "4c", 0.048, 0.25, 0.1434], ["Tb", "4c", 0.0668, 0.25, 0.6317], ["Tb", "4c", 0.2115, 0.25, 0.86], ["N", "4c", 0.0349, 0.25, 0.7982], ["S", "4c", 0.0931, 0.25, 0.4], ["S", "4c", 0.2759, 0.25, 0.1919], ["S", "4c", 0.3671, 0.25, 0.4908]], "relaxed_in": "r²SCAN", "starting_structure": "a calculated one from the Materials Project"}, "ground_state": {"method": "r²SCAN", "program": "our DFT code", "energy_above_hull_meV_per_atom": 3, "magnetic_order_without_4f_moments": "none"}, "notes_on_the_results": {"notes": ["Every transition is moved up by 0.51 eV, which makes the least direct gap 2.22 eV, as in HSE06. That is also its band gap.", "The transition across r²SCAN's least direct gap, at Γ, is forbidden or nearly so: its Kane energy 2|p|²/m is under 0.01 eV. The first transition at that point whose mean Kane energy is 1 eV or more lies 1.17 eV higher.", "Direct absorption that is under 1 per μm, but can still matter in a thick piece, begins at the least direct gap of 2.22 eV.", "Some polarisation reaches 1 per μm at 2.71 eV, and at 2.89 eV all of them do, a spread of 0.18 eV. By axis, it is first reached at 2.74 eV along a, 2.89 eV along b and 2.71 eV along c.", "Up to 9 eV, the mean ε₂, smoothed, has a peak of 9.4 at 5.9 eV.", "The mean index rises by 0.1605 from 656 to 486 nm, for an Abbe number of 10.5, which doesn't count, since the crystal absorbs at or near those wavelengths.", "Sunlight (AM1.5G) offers 10.3 mA/cm² above the band gap of 2.22 eV, of which a film 500 nm thick on a mirror, with no reflection at its front, absorbs 4.2. With only the radiative loss of a perfect absorber with that gap, a film's efficiency would be 7.3%.", "The remaining notes are on the crystal's structure and ground state.", "Learned potentials relaxed some other structures of this formula and put them higher, and DFT didn't calculate them, so one may still be lower."], "on_the_method": {"known_error": "We have no test with 4f electrons held in the core, and in our tests on 54 other crystals with direct gaps over 1.2 eV, it missed the refractive index measured below the gap by 3% on average."}}, "run_times": {"this_property": ["Our DFT code, HSE06 single point with band energies (28 atoms, 24 k-points, bands at 5 k-points): 6.8 min on 32 vCPUs (AMD EPYC).", "Our DFT code, r²SCAN single point with independent-particle optics, 2 runs (28 atoms, 32 k-points): 59 s (1 k-point for the optics, 106 empty bands) and 25 min (172 empty bands) on 4 vCPUs (AMD EPYC).", "Together these used 5.4 vCPU-hours."]}}